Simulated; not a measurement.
{"material": "amorphous Zn₀.₆Y₀.₄O₀.₇₃N₀.₃₁ on InGaSb₂", "family": "amorphous insulators on silicon, germanium and other cubic channels", "design": {"channel": "InGaSb2", "host": "Zn", "guest": "Y", "share": 0.4, "nitrogen": 0.3}, "what": "one periodic stack of amorphous Zn₀.₆Y₀.₄O₀.₇₃N₀.₃₁ and InGaSb₂(001), with two interfaces", "formula": "Ga24In24Y40Zn60N34O81Sb40", "method": "A stack is periodic, with two abrupt interfaces on InGaSb₂(001), and has no native oxide, interlayer, hydrogen or fixed charge. Both of the channel's faces end in Ga and In. The insulator has just enough extra anions to take the electrons of the faces' cut bonds. The channel is an unstrained, ordered cell of eight atoms, and not a random alloy. The insulator was melted and quenched between the faces by the learned potential PET-MAD, with every mass set to 25 u, under restraints that keep the channel whole, its back bonds free of anions, the anions apart and the film unpolarised. Then r²SCAN relaxed it for up to about eight steps at one k-point, with the channel's inner planes held, and lined up the two sides by the potentials at their atoms. The insulator's edges are medians over 6 cells of the glass alone, which PET-MAD quenched and r²SCAN relaxed. They are from PBE0 with 1/ε∞ of exact exchange, in one snapshot of PET-MAD's zero-point and 300 K vibrations. The channel's edges are HSE06's at r²SCAN's lattice, with the valence edge raised as spin–orbit coupling raises r²SCAN's. The code is our DFT code, but for the channel's lattice and spin–orbit shift and the glass's ε∞, which are VASP's.", "check_against_measurements": {"summary": "This method failed its check, against internal photoemission from one group on 12 channels and photoemission from seven groups on silicon. Between channels, a change in the insulator's conduction edge over the channel's valence edge was 0.68 eV off (root mean square), where 0.5 was allowed and predicting no change gives 0.70. A change of insulator was 0.69 eV off for electrons, against 0.64, and 0.87 for holes, against 0.92. Without silica, both were about twice as far off as predicting no change. Against internal photoemission, the conduction edges of insulators other than silica lay 0.5 eV too low on silicon, on average, and 0.5 eV too high on germanium. Barriers for holes were 0.7 eV too high on average, and Al₂O₃'s and HfO₂'s on silicon 0.9 to 2.3 eV too high. Nine of the alloy channels weren't compared, SiGe among them. The channel's gap, which the barrier for electrons subtracts, is unchecked, as are the density, the permittivity and the bonds.", "properties": {}}, "caveats": ["The potential feels no long-range field, and it sets where the ions near the interface end up, and so the interface's dipole. Melting eight pairs again in r²SCAN moved their mean barriers by up to 0.7 eV, and the standard errors leave that out.", "A stack has a gap if r²SCAN gives it over 0.3 eV at its one k-point. The others are averaged in, and the mean is unsound if they are the majority.", "By our own rule, a cell is partly crystallised if its cations' strongest Bragg peak is over half a perfect crystal's. Glassy ones have 0.15 to 0.4 of it, and some lie between.", "The hybrid's gaps of these glasses can miss those of real films by about 2 eV either way. Silica's is 9.9 eV against a measured 8.9 (Afanas'ev and Stesmans, 2000)."], "caution": "Some of these results are doubtful; see the notes after them.", "this_stack": {"electron_barrier_ev": 1.214, "hole_barrier_ev": 1.69, "r2scan_gap_at_one_k_point_ev": 0.971}, "mean_of_all_stacks": {"electron_barrier_ev": 1.271, "hole_barrier_ev": 1.633, "percent_with_a_gap": 90.0}, "partly_crystallised": false, "strongest_bragg_peak_of_the_cations": 0.133, "mean_atom_of_the_channel_faces": {"bonds_to_insulator_anions": 1.938, "bonds_to_insulator_cations": 0.5, "bonds_along_the_face": 0.0, "share_with_under_four_bonds": 0.0}, "largest_force_left_ev_angstrom": 0.104, "quench_ps": 15.0, "structure_from_learned_potential": {"lattice_angstrom": [[12.697, 0.0, 0.0], [0.0, 12.697, 0.0], [0.0, 0.0, 37.864]], "sites_fractional": [["Ga", 0.0311, 0.0187, 0.4154], ["In", 0.2465, 0.2486, 0.422], ["Ga", 0.0178, 0.4498, 0.4248], ["In", 0.2613, 0.7781, 0.4308], ["Ga", 0.4933, 0.9643, 0.4216], ["In", 0.7346, 0.2434, 0.4158], ["Ga", 0.519, 0.5134, 0.4227], ["In", 0.7417, 0.6961, 0.429], ["Sb", 0.1287, 0.3666, 0.3733], ["Sb", 0.3973, 0.1246, 0.3827], ["Sb", 0.1252, 0.8701, 0.3773], ["Sb", 0.3838, 0.6367, 0.3853], ["Sb", 0.6126, 0.3801, 0.375], ["Sb", 0.887, 0.1282, 0.3774], ["Sb", 0.6232, 0.8499, 0.3804], ["Sb", 0.898, 0.6059, 0.3848], ["Ga", 0.9988, 0.2494, 0.334], ["In", 0.2558, 0.0054, 0.3373], ["Ga", 0.9985, 0.7462, 0.3378], ["In", 0.2599, 0.5103, 0.3371], ["Ga", 0.4994, 0.2499, 0.3354], ["In", 0.7464, 0.9941, 0.3378], ["Ga", 0.4981, 0.7473, 0.3363], ["In", 0.7569, 0.5048, 0.3369], ["Sb", 0.1164, 0.125, 0.2934], ["Sb", 0.3836, 0.375, 0.2934], ["Sb", 0.1164, 0.625, 0.2934], ["Sb", 0.3836, 0.875, 0.2934], ["Sb", 0.6164, 0.125, 0.2934], ["Sb", 0.8836, 0.375, 0.2934], ["Sb", 0.6164, 0.625, 0.2934], ["Sb", 0.8836, 0.875, 0.2934], ["Ga", 0.0, 0.0, 0.2515], ["In", 0.25, 0.25, 0.2515], ["Ga", 0.0, 0.5, 0.2515], ["In", 0.25, 0.75, 0.2515], ["Ga", 0.5, 0.0, 0.2515], ["In", 0.75, 0.25, 0.2515], ["Ga", 0.5, 0.5, 0.2515], ["In", 0.75, 0.75, 0.2515], ["Sb", 0.1164, 0.375, 0.2096], ["Sb", 0.3836, 0.125, 0.2096], ["Sb", 0.1164, 0.875, 0.2096], ["Sb", 0.3836, 0.625, 0.2096], ["Sb", 0.6164, 0.375, 0.2096], ["Sb", 0.8836, 0.125, 0.2096], ["Sb", 0.6164, 0.875, 0.2096], ["Sb", 0.8836, 0.625, 0.2096], ["Ga", 0.0, 0.25, 0.1677], ["In", 0.25, 0.0, 0.1677], ["Ga", 0.0, 0.75, 0.1677], ["In", 0.25, 0.5, 0.1677], ["Ga", 0.5, 0.25, 0.1677], ["In", 0.75, 0.0, 0.1677], ["Ga", 0.5, 0.75, 0.1677], ["In", 0.75, 0.5, 0.1677], ["Sb", 0.1164, 0.125, 0.1258], ["Sb", 0.3836, 0.375, 0.1258], ["Sb", 0.1164, 0.625, 0.1258], ["Sb", 0.3836, 0.875, 0.1258], ["Sb", 0.6164, 0.125, 0.1258], ["Sb", 0.8836, 0.375, 0.1258], ["Sb", 0.6164, 0.625, 0.1258], ["Sb", 0.8836, 0.875, 0.1258], ["Ga", 0.9927, 0.0067, 0.0824], ["In", 0.2476, 0.2543, 0.0831], ["Ga", 0.9953, 0.5072, 0.0847], ["In", 0.2506, 0.7488, 0.0849], ["Ga", 0.5012, 0.003, 0.0828], ["In", 0.7512, 0.2481, 0.0819], ["Ga", 0.4918, 0.5033, 0.0829], ["In", 0.7472, 0.7566, 0.0833], ["Sb", 0.116, 0.3914, 0.0434], ["Sb", 0.3882, 0.1358, 0.0409], ["Sb", 0.1238, 0.8838, 0.0441], ["Sb", 0.3779, 0.6316, 0.0396], ["Sb", 0.6093, 0.3745, 0.0423], ["Sb", 0.8791, 0.1252, 0.0347], ["Sb", 0.6277, 0.89, 0.0401], ["Sb", 0.8911, 0.6417, 0.0416], ["Ga", 0.9735, 0.2951, 0.0047], ["In", 0.2825, 0.9771, 0.0034], ["Ga", 0.032, 0.7517, 0.0006], ["In", 0.2124, 0.5415, 0.998], ["Ga", 0.5327, 0.2311, 0.9958], ["In", 0.7326, 0.0242, 0.9844], ["Ga", 0.4903, 0.7758, 0.0026], ["In", 0.7507, 0.5052, 0.0083], ["Y", 0.6278, 0.7184, 0.8153], ["O", 0.5198, 0.4767, 0.6121], ["O", 0.121, 0.0783, 0.7865], ["Zn", 0.8576, 0.2809, 0.4817], ["O", 0.5521, 0.9436, 0.74], ["Zn", 0.8599, 0.8345, 0.9348], ["O", 0.3651, 0.5931, 0.6782], ["Y", 0.1453, 0.7945, 0.7505], ["Zn", 0.4043, 0.9895, 0.732], ["Zn", 0.6469, 0.346, 0.706], ["Zn", 0.5531, 0.5727, 0.7443], ["O", 0.0212, 0.3082, 0.9584], ["O", 0.9004, 0.7344, 0.8975], ["O", 0.6429, 0.0596, 0.6658], ["Y", 0.9374, 0.3588, 0.787], ["O", 0.1436, 0.1008, 0.4375], ["N", 0.3625, 0.837, 0.8874], ["O", 0.4825, 0.8449, 0.6692], ["O", 0.4616, 0.9512, 0.5966], ["O", 0.2559, 0.9244, 0.6558], ["Zn", 0.9115, 0.8324, 0.6213], ["Zn", 0.0713, 0.2096, 0.4666], ["Y", 0.3846, 0.7792, 0.7852], ["O", 0.714, 0.2137, 0.7232], ["Y", 0.8914, 0.5226, 0.5326], ["O", 0.8078, 0.5086, 0.5928], ["Zn", 0.3889, 0.5147, 0.5778], ["O", 0.7541, 0.5421, 0.9535], ["N", 0.3981, 0.0457, 0.7873], ["O", 0.7217, 0.5938, 0.5245], ["Y", 0.5865, 0.4404, 0.8541], ["O", 0.3915, 0.2777, 0.5352], ["O", 0.6344, 0.2905, 0.8756], ["Y", 0.7904, 0.2387, 0.8546], ["Zn", 0.5496, 0.2594, 0.5369], ["Zn", 0.8099, 0.0195, 0.815], ["N", 0.9452, 0.4901, 0.6791], ["N", 0.9762, 0.268, 0.7357], ["O", 0.9884, 0.0868, 0.9025], ["O", 0.4654, 0.4162, 0.8169], ["O", 0.8272, 0.9611, 0.6233], ["Y", 0.9867, 0.8156, 0.8457], ["Zn", 0.8657, 0.2123, 0.7072], ["Y", 0.3506, 0.4231, 0.4954], ["O", 0.5943, 0.3992, 0.5377], ["Y", 0.4849, 0.0067, 0.6498], ["Y", 0.4, 0.4243, 0.9298], ["Y", 0.9809, 0.8132, 0.4756], ["N", 0.1614, 0.7883, 0.4742], ["Zn", 0.3463, 0.3728, 0.8473], ["Y", 0.1537, 0.4364, 0.5782], ["Y", 0.0628, 0.6813, 0.9166], ["O", 0.2687, 0.4964, 0.5409], ["Zn", 0.2547, 0.0882, 0.6793], ["Y", 0.0429, 0.0985, 0.7348], ["Y", 0.2059, 0.8921, 0.5258], ["N", 0.3827, 0.2995, 0.8885], ["Y", 0.8059, 0.6028, 0.7011], ["N", 0.0943, 0.8595, 0.8894], ["Y", 0.3772, 0.9862, 0.8527], ["Zn", 0.3398, 0.2831, 0.5874], ["Zn", 0.2473, 0.0095, 0.7922], ["N", 0.8151, 0.7377, 0.8197], ["Zn", 0.0685, 0.2162, 0.6463], ["Zn", 0.2566, 0.2145, 0.8838], ["O", 0.0167, 0.8395, 0.6574], ["O", 0.3385, 0.7504, 0.6138], ["Zn", 0.6197, 0.128, 0.4821], ["Zn", 0.3652, 0.1765, 0.7703], ["O", 0.954, 0.973, 0.4531], ["O", 0.6853, 0.5457, 0.8212], ["Zn", 0.4992, 0.9098, 0.5002], ["Zn", 0.1076, 0.9568, 0.6656], ["O", 0.7615, 0.327, 0.8028], ["Zn", 0.8869, 0.0992, 0.6234], ["O", 0.0473, 0.7445, 0.7972], ["Y", 0.6254, 0.6282, 0.9288], ["N", 0.6665, 0.3508, 0.6545], ["O", 0.9777, 0.3246, 0.4487], ["O", 0.9734, 0.666, 0.5108], ["N", 0.8737, 0.3292, 0.8955], ["N", 0.7376, 0.8649, 0.7019], ["O", 0.5239, 0.5139, 0.9025], ["O", 0.8071, 0.9687, 0.527], ["O", 0.8424, 0.5086, 0.7563], ["Zn", 0.3904, 0.6825, 0.5148], ["O", 0.1937, 0.4235, 0.6883], ["N", 0.9385, 0.7072, 0.7291], ["Y", 0.3252, 0.7734, 0.6735], ["O", 0.9922, 0.8267, 0.9598], ["Zn", 0.1292, 0.3977, 0.9278], ["Y", 0.7515, 0.7668, 0.5321], ["Zn", 0.4735, 0.7492, 0.8724], ["N", 0.4498, 0.1999, 0.6128], ["O", 0.2339, 0.0859, 0.8591], ["N", 0.8868, 0.777, 0.5752], ["O", 0.4554, 0.6672, 0.8279], ["Zn", 0.0215, 0.7439, 0.5557], ["O", 0.2502, 0.6684, 0.7775], ["O", 0.1276, 0.2862, 0.8925], ["O", 0.4281, 0.3596, 0.6824], ["Zn", 0.2094, 0.3863, 0.7781], ["Zn", 0.547, 0.3221, 0.6194], ["O", 0.8803, 0.0441, 0.7208], ["O", 0.0232, 0.9146, 0.5224], ["Zn", 0.8498, 0.0336, 0.9047], ["O", 0.5524, 0.716, 0.7633], ["O", 0.8256, 0.4235, 0.4946], ["O", 0.2469, 0.4659, 0.9504], ["O", 0.6394, 0.5735, 0.4434], ["O", 0.4897, 0.4302, 0.4618], ["Zn", 0.5054, 0.0041, 0.9747], ["O", 0.4707, 0.6234, 0.555], ["Y", 0.0349, 0.6618, 0.666], ["Zn", 0.0869, 0.3939, 0.493], ["Zn", 0.4583, 0.3832, 0.7634], ["N", 0.1376, 0.5723, 0.626], ["N", 0.4152, 0.8896, 0.9803], ["Y", 0.6355, 0.9414, 0.8797], ["O", 0.7545, 0.0663, 0.8662], ["O", 0.968, 0.1781, 0.5043], ["N", 0.2134, 0.3014, 0.4761], ["Zn", 0.6887, 0.1995, 0.6579], ["Zn", 0.3799, 0.5501, 0.8057], ["N", 0.0257, 0.3267, 0.6175], ["O", 0.5448, 0.6879, 0.9703], ["N", 0.9676, 0.4988, 0.8267], ["O", 0.3611, 0.9177, 0.44], ["Zn", 0.8959, 0.7364, 0.777], ["Zn", 0.2896, 0.8945, 0.606], ["N", 0.7081, 0.2445, 0.4695], ["Zn", 0.9905, 0.2387, 0.9108], ["Zn", 0.7096, 0.4538, 0.7765], ["O", 0.1168, 0.6588, 0.9752], ["O", 0.4023, 0.5363, 0.7541], ["O", 0.0719, 0.926, 0.7252], ["O", 0.0197, 0.5097, 0.9162], ["O", 0.0886, 0.5154, 0.4609], ["Y", 0.5138, 0.5031, 0.6686], ["Y", 0.8859, 0.4319, 0.9421], ["Y", 0.1595, 0.6276, 0.5005], ["N", 0.562, 0.1109, 0.5319], ["O", 0.1422, 0.666, 0.8658], ["Y", 0.5299, 0.2038, 0.9093], ["Zn", 0.2588, 0.21, 0.5154], ["Zn", 0.6996, 0.9035, 0.4636], ["O", 0.3957, 0.8313, 0.5259], ["Zn", 0.0694, 0.4428, 0.6492], ["Zn", 0.2708, 0.028, 0.4573], ["N", 0.3936, 0.0975, 0.6932], ["Zn", 0.4219, 0.2208, 0.6634], ["Zn", 0.671, 0.0135, 0.5394], ["N", 0.1089, 0.1087, 0.6761], ["N", 0.5763, 0.9861, 0.4635], ["N", 0.789, 0.7923, 0.4719], ["O", 0.9626, 0.0832, 0.5817], ["N", 0.7619, 0.9459, 0.9343], ["Zn", 0.7767, 0.7292, 0.8705], ["Y", 0.9149, 0.8735, 0.705], ["Zn", 0.5549, 0.0016, 0.7908], ["O", 0.1975, 0.2512, 0.5641], ["Y", 0.6616, 0.4478, 0.4863], ["O", 0.2911, 0.06, 0.5061], ["Zn", 0.3513, 0.8806, 0.9339], ["N", 0.6321, 0.7491, 0.8818], ["O", 0.2721, 0.8745, 0.8167], ["O", 0.4838, 0.3064, 0.9573], ["O", 0.3247, 0.8462, 0.7343], ["N", 0.1014, 0.4771, 0.759], ["O", 0.3095, 0.42, 0.6086], ["Zn", 0.7162, 0.2096, 0.7756], ["Y", 0.632, 0.5389, 0.571], ["Y", 0.0575, 0.1006, 0.8406], ["Zn", 0.0324, 0.3934, 0.7144], ["Y", 0.124, 0.5863, 0.816], ["O", 0.8603, 0.69, 0.6535], ["Zn", 0.3002, 0.3313, 0.7082], ["O", 0.6572, 0.7052, 0.5899], ["Y", 0.5021, 0.7874, 0.5781], ["Y", 0.0817, 0.963, 0.9317], ["O", 0.2536, 0.9883, 0.5716], ["N", 0.6977, 0.0641, 0.787], ["O", 0.8465, 0.2087, 0.6543], ["Zn", 0.924, 0.0333, 0.4991], ["O", 0.8574, 0.3811, 0.997], ["O", 0.2382, 0.9846, 0.9504], ["Y", 0.8535, 0.3903, 0.6349], ["O", 0.6258, 0.6175, 0.6967], ["O", 0.5055, 0.0452, 0.8883], ["Zn", 0.2686, 0.5099, 0.648], ["Zn", 0.8433, 0.5782, 0.8198], ["Zn", 0.2083, 0.6775, 0.5959], ["Zn", 0.7311, 0.9299, 0.6574], ["Zn", 0.9194, 0.9446, 0.5628], ["Zn", 0.959, 0.4304, 0.8698], ["O", 0.1744, 0.6976, 0.7023], ["N", 0.3222, 0.3083, 0.7578], ["Zn", 0.8027, 0.6656, 0.6058], ["N", 0.0267, 0.4048, 0.539], ["O", 0.9474, 0.2229, 0.8251], ["O", 0.3258, 0.5968, 0.4819], ["N", 0.1702, 0.733, 0.5522], ["N", 0.5952, 0.4236, 0.7448], ["Zn", 0.223, 0.805, 0.8679], ["Y", 0.7016, 0.0305, 0.7263], ["Y", 0.5855, 0.7926, 0.7109], ["O", 0.5435, 0.889, 0.8282], ["N", 0.5944, 0.1186, 0.9684], ["Y", 0.2528, 0.5609, 0.7272], ["Zn", 0.9886, 0.5694, 0.7458], ["Y", 0.4028, 0.0763, 0.5606], ["Y", 0.0289, 0.2289, 0.5588], ["O", 0.9402, 0.9734, 0.8308], ["O", 0.2534, 0.4625, 0.8223], ["O", 0.609, 0.8642, 0.5376]]}, "structure_after_r2scan": {"lattice_angstrom": [[12.697, 0.0, 0.0], [0.0, 12.697, 0.0], [0.0, 0.0, 37.864]], "sites_fractional": [["Ga", 0.0289, 0.0165, 0.414], ["In", 0.2437, 0.2416, 0.4209], ["Ga", 0.0157, 0.4459, 0.4249], ["In", 0.26, 0.7753, 0.43], ["Ga", 0.4912, 0.9634, 0.4208], ["In", 0.7356, 0.2428, 0.4151], ["Ga", 0.518, 0.5114, 0.4214], ["In", 0.7383, 0.697, 0.4274], ["Sb", 0.1278, 0.3643, 0.3732], ["Sb", 0.3981, 0.1243, 0.3817], ["Sb", 0.1243, 0.8677, 0.3762], ["Sb", 0.3832, 0.6356, 0.385], ["Sb", 0.6122, 0.3787, 0.3743], ["Sb", 0.8872, 0.1287, 0.3766], ["Sb", 0.6203, 0.8485, 0.3794], ["Sb", 0.8986, 0.606, 0.3845], ["Ga", 0.9991, 0.2497, 0.3334], ["In", 0.255, 0.0047, 0.3373], ["Ga", 0.9971, 0.7451, 0.3373], ["In", 0.2585, 0.5089, 0.3375], ["Ga", 0.4996, 0.2498, 0.3348], ["In", 0.7465, 0.9932, 0.3381], ["Ga", 0.4962, 0.745, 0.3357], ["In", 0.7571, 0.5049, 0.337], ["Sb", 0.1164, 0.125, 0.2934], ["Sb", 0.3836, 0.375, 0.2934], ["Sb", 0.1164, 0.625, 0.2934], ["Sb", 0.3836, 0.875, 0.2934], ["Sb", 0.6164, 0.125, 0.2934], ["Sb", 0.8836, 0.375, 0.2934], ["Sb", 0.6164, 0.625, 0.2934], ["Sb", 0.8836, 0.875, 0.2934], ["Ga", 0.0, 0.0, 0.2515], ["In", 0.25, 0.25, 0.2515], ["Ga", 0.0, 0.5, 0.2515], ["In", 0.25, 0.75, 0.2515], ["Ga", 0.5, 0.0, 0.2515], ["In", 0.75, 0.25, 0.2515], ["Ga", 0.5, 0.5, 0.2515], ["In", 0.75, 0.75, 0.2515], ["Sb", 0.1164, 0.375, 0.2096], ["Sb", 0.3836, 0.125, 0.2096], ["Sb", 0.1164, 0.875, 0.2096], ["Sb", 0.3836, 0.625, 0.2096], ["Sb", 0.6164, 0.375, 0.2096], ["Sb", 0.8836, 0.125, 0.2096], ["Sb", 0.6164, 0.875, 0.2096], ["Sb", 0.8836, 0.625, 0.2096], ["Ga", 0.0, 0.25, 0.1677], ["In", 0.25, 0.0, 0.1677], ["Ga", 0.0, 0.75, 0.1677], ["In", 0.25, 0.5, 0.1677], ["Ga", 0.5, 0.25, 0.1677], ["In", 0.75, 0.0, 0.1677], ["Ga", 0.5, 0.75, 0.1677], ["In", 0.75, 0.5, 0.1677], ["Sb", 0.1164, 0.125, 0.1258], ["Sb", 0.3836, 0.375, 0.1258], ["Sb", 0.1164, 0.625, 0.1258], ["Sb", 0.3836, 0.875, 0.1258], ["Sb", 0.6164, 0.125, 0.1258], ["Sb", 0.8836, 0.375, 0.1258], ["Sb", 0.6164, 0.625, 0.1258], ["Sb", 0.8836, 0.875, 0.1258], ["Ga", 0.9942, 0.0035, 0.0822], ["In", 0.2487, 0.2532, 0.083], ["Ga", 0.9964, 0.5062, 0.0844], ["In", 0.2511, 0.7474, 0.0844], ["Ga", 0.5013, 0.0019, 0.0827], ["In", 0.7512, 0.2474, 0.0814], ["Ga", 0.4932, 0.5008, 0.0827], ["In", 0.7501, 0.7539, 0.0831], ["Sb", 0.1131, 0.3854, 0.0429], ["Sb", 0.3862, 0.1311, 0.04], ["Sb", 0.1227, 0.8796, 0.0424], ["Sb", 0.377, 0.6261, 0.0391], ["Sb", 0.6059, 0.3698, 0.0409], ["Sb", 0.8776, 0.1176, 0.0347], ["Sb", 0.6239, 0.8829, 0.0402], ["Sb", 0.892, 0.6386, 0.0399], ["Ga", 0.9706, 0.2855, 0.0046], ["In", 0.2812, 0.9728, 0.0012], ["Ga", 0.0362, 0.7444, 0.9982], ["In", 0.2131, 0.5319, 0.9979], ["Ga", 0.5307, 0.2207, 0.995], ["In", 0.7289, 0.0135, 0.9855], ["Ga", 0.4868, 0.7701, 0.0018], ["In", 0.7529, 0.4973, 0.0082], ["Y", 0.6221, 0.7089, 0.8164], ["O", 0.5178, 0.471, 0.6103], ["O", 0.1197, 0.0574, 0.786], ["Zn", 0.8562, 0.2804, 0.4813], ["O", 0.5559, 0.946, 0.7386], ["Zn", 0.8597, 0.8251, 0.9351], ["O", 0.3614, 0.582, 0.6766], ["Y", 0.1105, 0.7711, 0.747], ["Zn", 0.4088, 0.9906, 0.7327], ["Zn", 0.6395, 0.3381, 0.7042], ["Zn", 0.5504, 0.5647, 0.7437], ["O", 0.0151, 0.2959, 0.9578], ["O", 0.8988, 0.7261, 0.8969], ["O", 0.6386, 0.0418, 0.6638], ["Y", 0.9476, 0.3293, 0.7904], ["O", 0.141, 0.0976, 0.4361], ["N", 0.3534, 0.8226, 0.8864], ["O", 0.4917, 0.8293, 0.6614], ["O", 0.457, 0.9462, 0.5945], ["O", 0.2746, 0.9233, 0.6551], ["Zn", 0.9235, 0.8285, 0.6187], ["Zn", 0.069, 0.2073, 0.4661], ["Y", 0.374, 0.7506, 0.781], ["O", 0.7106, 0.2019, 0.7196], ["Y", 0.8881, 0.5188, 0.5306], ["O", 0.8042, 0.5055, 0.5936], ["Zn", 0.3847, 0.5123, 0.5754], ["O", 0.7513, 0.5287, 0.9526], ["N", 0.3995, 0.0408, 0.7851], ["O", 0.7194, 0.5889, 0.5234], ["Y", 0.5812, 0.4264, 0.8543], ["O", 0.3873, 0.2857, 0.5329], ["O", 0.6301, 0.2736, 0.8725], ["Y", 0.7859, 0.2202, 0.8521], ["Zn", 0.5439, 0.2582, 0.536], ["Zn", 0.8054, 0.0083, 0.8119], ["N", 0.9485, 0.482, 0.6816], ["N", 0.9746, 0.2532, 0.7364], ["O", 0.9811, 0.077, 0.903], ["O", 0.4597, 0.4004, 0.8168], ["O", 0.8504, 0.9445, 0.643], ["Y", 0.9768, 0.7972, 0.844], ["Zn", 0.8658, 0.2005, 0.7065], ["Y", 0.3452, 0.4219, 0.4932], ["O", 0.5977, 0.3951, 0.5363], ["Y", 0.4727, 0.9935, 0.6489], ["Y", 0.394, 0.4098, 0.9294], ["Y", 0.977, 0.8105, 0.4747], ["N", 0.1583, 0.7876, 0.4726], ["Zn", 0.338, 0.3583, 0.8467], ["Y", 0.1472, 0.4296, 0.5772], ["Y", 0.0531, 0.6558, 0.9168], ["O", 0.2571, 0.495, 0.5378], ["Zn", 0.2542, 0.094, 0.6807], ["Y", 0.043, 0.0844, 0.7355], ["Y", 0.2031, 0.8895, 0.5251], ["N", 0.3808, 0.2862, 0.8877], ["Y", 0.7824, 0.6508, 0.7003], ["N", 0.0918, 0.8957, 0.8752], ["Y", 0.3838, 0.9692, 0.8512], ["Zn", 0.3355, 0.2803, 0.5852], ["Zn", 0.2512, 0.9997, 0.7926], ["N", 0.8059, 0.7244, 0.8194], ["Zn", 0.0655, 0.2091, 0.6466], ["Zn", 0.2553, 0.1985, 0.8817], ["O", 0.0376, 0.8269, 0.6522], ["O", 0.3344, 0.7425, 0.6111], ["Zn", 0.6173, 0.1278, 0.4813], ["Zn", 0.3632, 0.1744, 0.7714], ["O", 0.9499, 0.9694, 0.4509], ["O", 0.6771, 0.5308, 0.8215], ["Zn", 0.4962, 0.909, 0.4998], ["Zn", 0.1232, 0.9454, 0.6661], ["O", 0.7718, 0.3201, 0.7992], ["Zn", 0.8873, 0.0831, 0.627], ["O", 0.0304, 0.7224, 0.7959], ["Y", 0.6202, 0.6151, 0.9291], ["N", 0.663, 0.3381, 0.6528], ["O", 0.9737, 0.3181, 0.4462], ["O", 0.9724, 0.6613, 0.5097], ["N", 0.8651, 0.3131, 0.8938], ["N", 0.7354, 0.832, 0.7037], ["O", 0.5182, 0.5004, 0.9025], ["O", 0.8004, 0.9671, 0.5235], ["O", 0.8168, 0.5535, 0.7555], ["Zn", 0.3898, 0.6811, 0.5133], ["O", 0.1942, 0.4113, 0.6874], ["N", 0.9471, 0.7109, 0.725], ["Y", 0.3268, 0.762, 0.6713], ["O", 0.0004, 0.8106, 0.9548], ["Zn", 0.1251, 0.3805, 0.9301], ["Y", 0.7445, 0.7628, 0.5311], ["Zn", 0.465, 0.7324, 0.8733], ["N", 0.4444, 0.195, 0.6098], ["O", 0.2421, 0.075, 0.8539], ["N", 0.8811, 0.7815, 0.5733], ["O", 0.4479, 0.6567, 0.8279], ["Zn", 0.0168, 0.7448, 0.554], ["O", 0.2287, 0.6616, 0.7732], ["O", 0.1301, 0.2727, 0.894], ["O", 0.4282, 0.3521, 0.681], ["Zn", 0.2039, 0.3801, 0.7772], ["Zn", 0.5449, 0.3148, 0.6178], ["O", 0.8803, 0.0331, 0.7203], ["O", 0.0195, 0.9125, 0.5205], ["Zn", 0.8428, 0.0246, 0.9064], ["O", 0.5517, 0.7068, 0.7644], ["O", 0.8264, 0.4272, 0.4898], ["O", 0.242, 0.457, 0.9496], ["O", 0.6375, 0.5728, 0.4413], ["O", 0.4868, 0.4296, 0.4604], ["Zn", 0.5043, 0.9959, 0.9723], ["O", 0.4684, 0.6188, 0.5533], ["Y", 0.0325, 0.6523, 0.6648], ["Zn", 0.0842, 0.3897, 0.4936], ["Zn", 0.4567, 0.3774, 0.7629], ["N", 0.1335, 0.5617, 0.6243], ["N", 0.4125, 0.8832, 0.9789], ["Y", 0.6336, 0.927, 0.8815], ["O", 0.7521, 0.0498, 0.866], ["O", 0.9647, 0.1751, 0.5033], ["N", 0.2091, 0.297, 0.4743], ["Zn", 0.6865, 0.1855, 0.6582], ["Zn", 0.3804, 0.5336, 0.8084], ["N", 0.0209, 0.319, 0.6173], ["O", 0.5429, 0.6818, 0.9699], ["N", 0.9597, 0.4829, 0.8254], ["O", 0.3576, 0.917, 0.437], ["Zn", 0.882, 0.7152, 0.7736], ["Zn", 0.286, 0.8876, 0.6044], ["N", 0.7056, 0.246, 0.4687], ["Zn", 0.9887, 0.2283, 0.908], ["Zn", 0.7109, 0.4517, 0.7749], ["O", 0.1174, 0.6464, 0.9741], ["O", 0.3977, 0.542, 0.7563], ["O", 0.0762, 0.9164, 0.7199], ["O", 0.0112, 0.4931, 0.916], ["O", 0.0876, 0.5101, 0.4609], ["Y", 0.5095, 0.4973, 0.6665], ["Y", 0.8774, 0.4118, 0.9416], ["Y", 0.1581, 0.6253, 0.5], ["N", 0.5563, 0.1093, 0.5305], ["O", 0.119, 0.6711, 0.8644], ["Y", 0.5276, 0.1915, 0.9085], ["Zn", 0.2568, 0.2085, 0.5143], ["Zn", 0.698, 0.9028, 0.4644], ["O", 0.3911, 0.8295, 0.5244], ["Zn", 0.0687, 0.4316, 0.6501], ["Zn", 0.2671, 0.0231, 0.4568], ["N", 0.394, 0.0964, 0.6931], ["Zn", 0.4216, 0.2142, 0.6606], ["Zn", 0.6653, 0.0115, 0.5378], ["N", 0.1091, 0.1004, 0.6757], ["N", 0.5732, 0.9842, 0.4626], ["N", 0.7857, 0.7885, 0.4711], ["O", 0.9431, 0.0766, 0.5816], ["N", 0.7579, 0.9325, 0.9354], ["Zn", 0.772, 0.7132, 0.8705], ["Y", 0.9154, 0.8767, 0.6964], ["Zn", 0.5562, 0.998, 0.791], ["O", 0.1923, 0.2465, 0.5625], ["Y", 0.66, 0.447, 0.485], ["O", 0.289, 0.0583, 0.5051], ["Zn", 0.3491, 0.8695, 0.9327], ["N", 0.6262, 0.7345, 0.882], ["O", 0.2834, 0.8617, 0.8138], ["O", 0.4812, 0.2941, 0.9563], ["O", 0.3722, 0.8201, 0.7271], ["N", 0.0932, 0.4688, 0.7579], ["O", 0.3072, 0.4179, 0.6055], ["Zn", 0.7141, 0.2089, 0.7719], ["Y", 0.6315, 0.5334, 0.5705], ["Y", 0.058, 0.0591, 0.8418], ["Zn", 0.037, 0.3764, 0.7155], ["Y", 0.1125, 0.5748, 0.814], ["O", 0.8612, 0.6922, 0.6505], ["Zn", 0.3021, 0.3194, 0.7068], ["O", 0.6553, 0.7022, 0.588], ["Y", 0.4982, 0.782, 0.5786], ["Y", 0.0815, 0.9537, 0.9274], ["O", 0.2487, 0.9848, 0.5709], ["N", 0.6956, 0.0653, 0.7857], ["O", 0.8447, 0.2008, 0.6544], ["Zn", 0.9185, 0.032, 0.4964], ["O", 0.8514, 0.3668, 0.9969], ["O", 0.2348, 0.9754, 0.9483], ["Y", 0.8492, 0.3868, 0.6374], ["O", 0.6087, 0.6166, 0.6961], ["O", 0.5023, 0.0304, 0.8904], ["Zn", 0.2647, 0.5012, 0.6464], ["Zn", 0.8357, 0.5662, 0.8193], ["Zn", 0.2012, 0.6705, 0.5946], ["Zn", 0.7128, 0.9058, 0.6594], ["Zn", 0.9135, 0.941, 0.5596], ["Zn", 0.9455, 0.4182, 0.869], ["O", 0.1749, 0.6872, 0.6995], ["N", 0.3188, 0.3045, 0.757], ["Zn", 0.8001, 0.6653, 0.604], ["N", 0.0176, 0.3957, 0.5389], ["O", 0.9476, 0.1958, 0.826], ["O", 0.3243, 0.5978, 0.4798], ["N", 0.1652, 0.7319, 0.5511], ["N", 0.5933, 0.4146, 0.7442], ["Zn", 0.2133, 0.8074, 0.8644], ["Y", 0.7041, 0.0211, 0.7263], ["Y", 0.5606, 0.7913, 0.713], ["O", 0.5491, 0.888, 0.8295], ["N", 0.5954, 0.1102, 0.9674], ["Y", 0.2487, 0.5523, 0.726], ["Zn", 0.9649, 0.5477, 0.7353], ["Y", 0.3993, 0.0718, 0.5603], ["Y", 0.0221, 0.2215, 0.5595], ["O", 0.931, 0.9508, 0.824], ["O", 0.248, 0.4555, 0.8223], ["O", 0.604, 0.8608, 0.5368]]}, "definitions": "The barrier for holes is the channel's valence edge less the insulator's, and that for electrons is the insulator's conduction edge less the channel's. By our own rule, the glass's valence edge passes over one filled level for every 20 anions, which in oxides usually puts it 0.2 to 0.7 eV under the highest, and with nitrogen can put it further. Its conduction edge passes over up to as many empty levels that are spread over fewer than ten atoms.", "notes_on_the_results": {"caveats": ["The channel has next to no gap in this calculation, and any that the real one has would lower the barrier for electrons."]}, "run_times": ["r²SCAN and HSE06 on the channel's crystal in our DFT code (8 atoms): 296 s on 16 vCPUs (Intel Xeon).", "melt, quench and vibrations of the glass with PET-MAD, 6 runs (123 atoms): 1,977 to 2,168 s each on 4 vCPUs (AMD EPYC).", "r²SCAN relaxation of the glass in our DFT code, 6 runs (123 atoms): 264 to 747 s each on 16 vCPUs (AMD EPYC, Intel Xeon).", "levels of the glass in our DFT code, once with HSE06 and twice with dielectric-dependent PBE0, 6 runs (123 atoms): 520 to 1,004 s each on 16 vCPUs (AMD EPYC, Intel Xeon).", "melt and quench of the insulator on the channel with PET-MAD, 10 runs (303 atoms): 586 to 1,377 s each on 16 vCPUs (AMD EPYC, Intel Xeon).", "r²SCAN relaxation of the stack in our DFT code, 10 runs (303 atoms): 472 to 1,339 s each on 16 vCPUs (AMD EPYC, Intel Xeon)."]}